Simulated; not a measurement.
{"formula": "Sr4HgSn2", "space_group": "R-3m", "property": "band gap under pressure", "method": {"name": "r²SCAN, from cells of slightly less and more volume with the shape and atoms relaxed, at 0 K", "program": "dft", "known_error": "In our tests of r²SCAN on nine mostly stiff crystals without moments, the gap's dE/d ln V was on average 1.0 eV from the measured one and its dE/dP 7 meV per GPa, though a soft crystal's error per GPa can be many times that."}, "notes": ["The slopes leave out spin–orbit coupling, which can change them."], "caution": "Some of these results are doubtful; see the notes after them.", "structure": {"cell": {"a": 5.681, "c": 27.804}, "sites": [["Sr", "6c", 0, 0, 0.1242], ["Sr", "6c", 0, 0, 0.3744], ["Hg", "3a", 0, 0, 0], ["Sn", "6c", 0, 0, 0.2486]], "relaxed_in": "r²SCAN", "starting_structure": "a calculated one from the Alexandria database"}, "values": {"gap_slope_with_pressure_meV_per_GPa": -68.5, "gap_slope_with_log_volume_eV": 2.03, "least_direct_gap_slope_with_log_volume_eV": 0.83, "hydrostatic_bulk_modulus_GPa": 29.6}, "ground_state": {"method": "r²SCAN", "program": "dft", "energy_above_hull_meV_per_atom": 6, "band_gap_eV": 0.29, "band_gap_with_spin_orbit_eV": 0.24, "magnetic_order": "none"}, "notes_on_the_results": {"notes": ["With 1% less and more volume (steps of 0.01 in ln V), and the shape and atoms relaxed, the pressure changes by +0.30 and −0.29 GPa, which is a bulk modulus of 29.6 GPa. Each 1% of volume changes a by 0.33% and c by 0.35%.", "The r²SCAN gap changes by −21 meV when squeezed and by +20 meV when stretched, so dE/d ln V is 2.03 eV and dE/dP is −68.5 meV per GPa.", "The least direct gap changes by −8 meV when squeezed and by +8 meV when stretched, so its dE/d ln V is 0.83 eV and its dE/dP is −28.1 meV per GPa.", "A slope of under 1 eV in the volume is within the method's error, so even its sign is unsure.", "The remaining notes are on the crystal's structure and ground state.", "In r²SCAN, a gap as narrow as this crystal's is often half the real one, or less."]}, "run_times": {"this_property": ["r²SCAN relaxation in a fixed cell, 5 runs (7 atoms, 196 k-points): from 7 s (2 steps) to 13 s (3 steps) on 16 vCPUs (Intel Xeon), summing to 50 s.", "r²SCAN single point with band energies, 3 runs (7 atoms, 108 k-points, bands at 70 k-points): 36 to 37 s each on 4 vCPUs (Intel Xeon), summing to 1.8 min.", "Together these used 21 vCPU-minutes."]}}